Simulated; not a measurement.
{"formula": "SmAsTe", "space_group": "Pnma", "property": "band gap under pressure", "method": {"name": "r²SCAN+rVV10, from cells of slightly less and more volume with the shape and atoms relaxed, at 0 K", "program": "our DFT code", "known_error": "In our tests of r²SCAN on nine mostly stiff crystals without moments, the gap's dE/d ln V was on average 1.0 eV from the measured one and its dE/dP 7 meV per GPa, though a soft crystal's error per GPa can be many times that; none of those tests used our PAW files with 4f in the core."}, "notes": ["With 4f held in the core, the band edges are those of the other electrons, and the real crystal may have a 4f level between them.", "The slopes leave out spin–orbit coupling, which can change them.", "The remaining notes are on the crystal's structure and ground state.", "Sm is calculated as trivalent, with its 4f electrons held in the core, so their moment and levels are left out. Its PAW file is pslibrary's, regenerated with an added f projector that was set by agreement with VASP.", "Sm's empty 4f level may really lie below the conduction band, and narrow the gap.", "Without spin–orbit coupling, a narrow gap in r²SCAN+rVV10 of a compound of Sb, Te, Hg or Tl can be too wide as well as too narrow.", "The ground state's values with spin–orbit coupling are our DFT code's without it, plus the changes that VASP finds in r²SCAN, since our DFT code can't add it with our PAW files that hold 4f electrons in the core."], "caution": "Some of these results are doubtful; see the notes after them.", "structure": {"cell": {"a": 7.636, "b": 4.085, "c": 10.048}, "sites": [["Sm", "4c", 0.2285, 0.25, 0.1583], ["As", "4c", 0.0938, 0.25, 0.4613], ["Te", "4c", 0.0874, 0.25, 0.8516]], "relaxed_in": "r²SCAN+rVV10", "starting_structure": "a measured one from the Crystallography Open Database"}, "values": {"gap_slope_with_pressure_meV_per_GPa": -1.8, "gap_slope_with_log_volume_eV": 0.12, "least_direct_gap_slope_with_log_volume_eV": -0.39, "hydrostatic_bulk_modulus_GPa": 70.3}, "ground_state": {"method": "r²SCAN+rVV10", "program": "our DFT code", "energy_above_hull_meV_per_atom": 0, "band_gap_eV": 0.27, "band_gap_with_spin_orbit_eV": 0.23, "magnetic_order_without_4f_moments": "none"}, "notes_on_the_results": {"notes": ["With 1% less and more volume (steps of 0.01 in ln V), and the shape and atoms relaxed, the pressure changes by +0.72 and −0.69 GPa, which is a bulk modulus of 70.3 GPa. Each 1% of volume changes a by 0.32%, b by 0.30% and c by 0.38%.", "The r²SCAN+rVV10 gap changes by −1 meV when squeezed and by +1 meV when stretched, so dE/d ln V is 0.12 eV and dE/dP is −1.8 meV per GPa.", "The least direct gap changes by +4 meV when squeezed and by −4 meV when stretched, so its dE/d ln V is −0.39 eV and its dE/dP is 5.5 meV per GPa.", "A slope of under 1 eV in the volume is within the method's error, so even its sign is unsure.", "The remaining notes are on the crystal's structure and ground state.", "Learned potentials relaxed some other structures of this formula and put them higher, and DFT didn't calculate them, so one may still be lower.", "The ground state's band edges weren't searched for again with spin–orbit coupling, so its gap with that may be too wide."]}, "run_times": {"this_property": ["Our DFT code, r²SCAN+rVV10 relaxation in a fixed cell, 6 runs (12 atoms, 120 k-points): from 10 s (1 step) to 20 s (4 steps) on 16 vCPUs (AMD EPYC), summing to 1.7 min.", "Our DFT code, r²SCAN+rVV10 single point with band energies, 3 runs (12 atoms, 72 k-points, bands at 104 k-points): 13 to 21 s each on 16 vCPUs (AMD EPYC), summing to 49 s.", "Together these used 40 vCPU-minutes."]}}